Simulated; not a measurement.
{"formula": "Ba2SrTi3O9", "space_group": "Cmm2", "property": "dielectric response", "method": {"name": "r²SCAN perturbation theory, at 0 K", "program": "dft", "known_error": "In our tests against measurements, in r²SCAN, electronic permittivities over 5, in transition metals' compounds, were typically 16% too high (12 crystals)."}, "notes": ["The indices and the reflectance, at normal incidence, hold well below the gap and above the vibrations, and the polarisability is by Clausius and Mossotti's relation. A single permittivity is a mean over directions, and the single index and the reflectance follow from the mean electronic permittivity. The principal indices are listed lowest first, and the birefringence is their spread.", "Tensors have x along a and y in the plane of a and b, and a Born tensor is that of the atom at its site's listed position, with a row for each direction of the field. An element's sites are numbered in the structure's order.", "The listed frequencies are harmonic, at Γ and transverse, with each degenerate set given once, and a negative one is imaginary. Stability away from Γ wasn't calculated.", "The remaining notes are on the crystal's structure and ground state.", "The gap in r²SCAN is typically 20 to 30% too narrow, by our tests."], "caution": "Some of these results are doubtful; see the notes after them.", "structure": {"cell": {"a": 5.593, "b": 16.755, "c": 4.038}, "sites": [["Ba", "4e", 0, 0.333, 0], ["Sr", "2a", 0, 0, 0.0118], ["Ti", "2b", 0, 0.5, 0.5161], ["Ti", "4e", 0, 0.1647, 0.5159], ["O", "2b", 0, 0.5, 0.971], ["O", "4c", 0.25, 0.25, 0.4844], ["O", "4e", 0, 0.1629, 0.9717], ["O", "8f", 0.2469, 0.0817, 0.4788]], "relaxed_in": "r²SCAN", "starting_structure": "a calculated one from the Materials Project"}, "values": {"static_permittivity": null, "electronic_permittivity": 5.5, "ionic_permittivity": null, "refractive_index": 2.35, "principal_refractive_indices": [2.265, 2.383, 2.385], "birefringence": 0.12, "reflectance_below_the_gap": 0.162, "electronic_polarisability_Å3_per_formula_unit": 27.1, "static_permittivity_tensor": null, "electronic_permittivity_tensor": [[5.69, 0, 0], [0, 5.68, 0], [0, 0, 5.13]], "born_charges_e": [{"site": "Ba", "mean": 2.74, "tensor": [[2.73, 0, 0], [0, 2.67, 0], [0, 0, 2.82]]}, {"site": "Sr", "mean": 2.56, "tensor": [[2.5, 0, 0], [0, 2.59, 0], [0, 0, 2.59]]}, {"site": "Ti1", "mean": 6.54, "tensor": [[6.98, 0, 0], [0, 6.94, 0], [0, 0, 5.71]]}, {"site": "Ti2", "mean": 6.49, "tensor": [[6.86, 0, 0], [0, 6.85, 0.09], [0, 0.03, 5.76]]}, {"site": "O1", "mean": -2.84, "tensor": [[-1.8, 0, 0], [0, -2.08, 0], [0, 0, -4.64]]}, {"site": "O2", "mean": -3.16, "tensor": [[-3.72, -1.64, 0], [-1.6, -3.77, 0], [0, 0, -1.99]]}, {"site": "O3", "mean": -2.87, "tensor": [[-2.04, 0, 0], [0, -1.89, -0.02], [0, 0.02, -4.67]]}, {"site": "O4", "mean": -3.17, "tensor": [[-3.84, 1.77, 0], [1.79, -3.8, 0], [0, -0.01, -1.88]]}], "infrared_active_frequencies_cm-1": [-112, -107, 97, 102, 107, 121, 123, 162, 163, 170, 217, 221, 224, 249, 260, 274, 294, 299, 316, 321, 324, 341, 359, 389, 405, 459, 486, 494, 497, 501, 504, 506, 543, 723, 752], "permittivity_that_each_adds": null, "other_optical_frequencies_cm-1": [99, 187, 278, 285, 334, 379, 466], "highest_polar_longitudinal_frequency_cm-1": 752}, "ground_state": {"method": "r²SCAN", "program": "dft", "energy_above_hull_meV_per_atom": 6, "magnetic_order": "none"}, "notes_on_the_results": {"notes": ["The static permittivity is too unsure to count as a result. A vibration at Γ is imaginary, at 112i cm⁻¹, so in r²SCAN the crystal would distort, unless zero-point motion or heat holds it. The ions' response holds only at a minimum. Moving the atoms along the vibration at 112i cm⁻¹ would lower the space group to Cm. From the electrons and the real vibrations alone, the static permittivity would be 8.71 along a, 9.25 along b and 29.7 along c, with a mean of 15.9. That leaves out a polar vibration that came out imaginary or at zero, so a real crystal's value may be far higher for a field along that vibration's dipole.", "The lowest optical vibration's kinetic energy is 57% O and 42% Ti, and the highest one's 95% O.", "By site, the lowest vibration's kinetic energy is 29% O4, 28% Ti2, 19% O2 and 14% Ti1."]}, "run_times": {"this_property": ["r²SCAN DFPT Γ-point phonons, permittivity and Born charges with their ground state (15 atoms, 80 k-points, further k-points of its own for the field's response): 1.8 min on 16 vCPUs (Intel Xeon)."]}}